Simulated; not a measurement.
{"formula": "KN3", "space_group": "I4/mcm", "property": "relaxed structure and ground state", "method": {"name": "revPBE+D3", "program": "dft", "in_general": "The crystal is relaxed with density functional theory in a plane-wave PAW code, using revPBE+D3, with spin. That is revPBE, a GGA functional, with the D3(BJ) correction for dispersion forces. DFT starts from a learned potential's guess (PET-MAD or PET-OMat) where that lies near the starting structure, and from the starting structure too where the guess goes far. A few collinear magnetic orders are tried wherever a moment survives, and the relaxation keeps the starting symmetry unless such an order lowers it. All this is at 0 K, for perfectly ordered crystals, without zero-point energy, spin–orbit coupling or a Hubbard U."}, "structure": {"cell": {"a": 6.168, "c": 7.152}, "sites": [["K", "4a", 0, 0, 0.25], ["N", "4d", 0, 0.5, 0], ["N", "8h", 0.136, 0.636, 0]], "relaxed_in": "revPBE+D3", "starting_structure": "a measured one from the Crystallography Open Database", "before_relaxation": {"space_group": "I4/mcm", "cell": {"a": 6.094, "c": 7.056}, "sites": [["K", "4a", 0, 0, 0.25], ["N", "4d", 0, 0.5, 0], ["N", "8h", 0.133, 0.633, 0]]}}, "values": {"volume_Å3_per_atom": 17.01, "density_g_per_cm3": 1.98, "formation_energy_eV_per_atom": -0.186, "band_gap_eV": 4.29, "least_direct_gap_eV": 4.29, "magnetic_order": "none"}, "measured": ["Measured at an unlisted temperature: a = 6.094 Å and c = 7.056 Å (Frevel, Journal of the American Chemical Society, 1936; COD 1010391). Cells that old were often given in kX units, and so may be 0.2% too short. The relaxed volume is 3.8% larger. In the measured cell, the relaxed fractional coordinates put every atom within 0.03 Å of its measured place."], "notes_on_the_results": {"notes": ["Relaxed KN₃: space group I4/mcm, 8 atoms in the primitive cell, 17.01 Å³ per atom, 1.98 g/cm³", "Neighbours: K has 8 N at 2.99 Å [KN₈ square antiprism; 8 more N at 3.56 Å]. N1 has 2 N at 1.19 Å (180° apart). N2 has 1 N at 1.19 Å and 4 K at 2.99 Å. The shortest K–K distance is 3.58 Å.", "Formation energy: −0.186 eV per atom, from bcc K (space group Im-3m) and N₂ molecules.", "Magnetism: no moments survive from a start with parallel spins.", "Band gap (revPBE+D3): 4.29 eV, direct, at the zone-boundary point k = (0, 0, 1). Here k is in the reciprocal axes of the conventional cell."]}, "run_times": {"this_calculation": ["revPBE+D3 single point, 2 runs (8 atoms): 2 s (7×7×7 k-mesh) and 5 s (4×4×4 k-mesh, spin-polarised) on 4 vCPUs (AMD EPYC).", "revPBE+D3 relaxation (8 atoms, 4×4×4 k-mesh, 5 steps): 9 s on 4 vCPUs (AMD EPYC).", "revPBE+D3 single point with band energies, 2 runs (8 atoms, 4×4×4 k-mesh): 2 s (bands at 57 k-points) and 3 s (bands at 13 k-points) on 4 vCPUs (AMD EPYC).", "s-dftd3, D3 dispersion energies at several volumes (8 atoms): 1 s on 4 vCPUs (AMD EPYC).", "Together these used 88 vCPU-seconds."]}}